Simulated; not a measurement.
{"series": "Ions by the loss of H from SiHCl2X, in the gas", "what_changes": "the ligand X", "about": "These values are gathered from the members' own records, and the series may have further members that aren't given here. A pair of members is compared in the methods that have both. The methods disagree on it if two put it in opposite orders, each by more than any stated margin, and it's otherwise too close to tell if one is within that margin. Signs are counted likewise. A percentage is null where the mean size is within the margin. Agreement between methods doesn't show that they're right.", "quantities": [{"quantity": "the threshold at 0 K of dissociative attachment, with the electron on what is lost, in eV", "methods_and_checks": ["A threshold is the least energy that an electron has to bring for the parts at rest, with no barrier or resonance calculated, and a negative one means that the step gives out energy. Single points in PySCF, in a triple-zeta basis with diffuse functions (quadruple zeta for CCSD(T)), on ωB97X-D3(BJ) structures, with a shared spin–orbit shift and, unless the value is vertical, zero-point energy. A member may never have been made. Each ion has the lowest form that any start reached. Other isomers weren't searched for, and may lie lower. Thresholds of attachment aren't checked against measurements."], "members": [{"member": "e⁻ + SiHMeCl2 → SiMeCl2 + H⁻ (X = Me)", "ωB97M-V": 3.19, "PBE0-D3(BJ)": 3.13, "r²SCAN-D4": 3.03, "B2GP-PLYP-D3(BJ)": 3.32, "CCSD(T)": 3.23}, {"member": "e⁻ + SiHFCl2 → SiFCl2 + H⁻ (X = F)", "ωB97M-V": 3.27, "PBE0-D3(BJ)": 3.21, "r²SCAN-D4": 3.11, "B2GP-PLYP-D3(BJ)": 3.42, "CCSD(T)": 3.33}, {"member": "e⁻ + SiHCl2Br → SiCl2Br + H⁻ (X = Br)", "ωB97M-V": 3.1, "PBE0-D3(BJ)": 3.04, "r²SCAN-D4": 2.94, "B2GP-PLYP-D3(BJ)": 3.23, "CCSD(T)": 3.16}, {"member": "e⁻ + SiHCl2I → SiCl2I + H⁻ (X = I)", "ωB97M-V": 3.02, "PBE0-D3(BJ)": 2.96, "r²SCAN-D4": 2.86, "B2GP-PLYP-D3(BJ)": 3.15, "CCSD(T)": 3.07}], "agreement": {"margin": 0.05, "all methods": {"on_each_member's_sign": {"agree": 4, "disagree": 0}, "on_each_pair's_order": {"agree": 6, "disagree": 0}}, "PBE0-D3(BJ) against ωB97M-V": {"on_each_member's_sign": {"agree": 4, "disagree": 0}, "on_each_pair's_order": {"agree": 6, "disagree": 0}, "mean_difference": -0.06, "mean_absolute_difference_as_percent_of_the_mean_size": 1.9, "mean_absolute_difference_in_changes_between_members_as_percent_of_their_mean_size": 0.0}, "r²SCAN-D4 against ωB97M-V": {"on_each_member's_sign": {"agree": 4, "disagree": 0}, "on_each_pair's_order": {"agree": 6, "disagree": 0}, "mean_difference": -0.16, "mean_absolute_difference_as_percent_of_the_mean_size": 5.1, "mean_absolute_difference_in_changes_between_members_as_percent_of_their_mean_size": 0.0}, "B2GP-PLYP-D3(BJ) against ωB97M-V": {"on_each_member's_sign": {"agree": 4, "disagree": 0}, "on_each_pair's_order": {"agree": 6, "disagree": 0}, "mean_difference": 0.135, "mean_absolute_difference_as_percent_of_the_mean_size": 4.3, "mean_absolute_difference_in_changes_between_members_as_percent_of_their_mean_size": 7.1}, "CCSD(T) against ωB97M-V": {"on_each_member's_sign": {"agree": 4, "disagree": 0}, "on_each_pair's_order": {"agree": 6, "disagree": 0}, "mean_difference": 0.0525, "mean_absolute_difference_as_percent_of_the_mean_size": 1.7, "mean_absolute_difference_in_changes_between_members_as_percent_of_their_mean_size": 8.3}}}, {"quantity": "the threshold at 0 K of dissociative ionisation, in eV", "methods_and_checks": ["A threshold is the least energy that an electron has to bring for the parts at rest, with no barrier or resonance calculated, and a negative one means that the step gives out energy. Single points in PySCF, in a triple-zeta basis with diffuse functions (quadruple zeta for CCSD(T)), on ωB97X-D3(BJ) structures, with a shared spin–orbit shift and, unless the value is vertical, zero-point energy. A member may never have been made. Each ion has the lowest form that any start reached. Other isomers weren't searched for, and may lie lower. The check that follows covers only the members that are marked as within it. On 16 measured thresholds of dissociative ionisation (of halomethanes, three hydrides and three carbonyls), ωB97M-V is off by a mean of 0.25 eV (2.1%), which passes the limit of 3% that was set beforehand, as do its trends."], "members": [{"member": "e⁻ + SiHMeCl2 → SiMeCl2⁺ + H + 2 e⁻ (X = Me)", "ωB97M-V": 11.09, "PBE0-D3(BJ)": 11.04, "r²SCAN-D4": 11.07, "B2GP-PLYP-D3(BJ)": 11.06, "CCSD(T)": 11.21}, {"member": "e⁻ + SiHFCl2 → SiFCl2⁺ + H + 2 e⁻ (X = F)", "ωB97M-V": 12.08, "PBE0-D3(BJ)": 12.05, "r²SCAN-D4": 12.07, "B2GP-PLYP-D3(BJ)": 12.06, "CCSD(T)": 12.17}, {"member": "e⁻ + SiHCl2Br → SiCl2Br⁺ + H + 2 e⁻ (X = Br)", "ωB97M-V": 11.54, "PBE0-D3(BJ)": 11.48, "r²SCAN-D4": 11.5, "B2GP-PLYP-D3(BJ)": 11.48, "CCSD(T)": 11.62}, {"member": "e⁻ + SiHCl2I → SiCl2I⁺ + H + 2 e⁻ (X = I)", "ωB97M-V": 11.32, "PBE0-D3(BJ)": 11.24, "r²SCAN-D4": 11.25, "B2GP-PLYP-D3(BJ)": 11.22, "CCSD(T)": 11.36}], "agreement": {"margin": 0.05, "all methods": {"on_each_member's_sign": {"agree": 4, "disagree": 0}, "on_each_pair's_order": {"agree": 6, "disagree": 0}}, "PBE0-D3(BJ) against ωB97M-V": {"on_each_member's_sign": {"agree": 4, "disagree": 0}, "on_each_pair's_order": {"agree": 6, "disagree": 0}, "mean_difference": -0.055, "mean_absolute_difference_as_percent_of_the_mean_size": 0.5, "mean_absolute_difference_in_changes_between_members_as_percent_of_their_mean_size": 5.0}, "r²SCAN-D4 against ωB97M-V": {"on_each_member's_sign": {"agree": 4, "disagree": 0}, "on_each_pair's_order": {"agree": 6, "disagree": 0}, "mean_difference": -0.035, "mean_absolute_difference_as_percent_of_the_mean_size": 0.3, "mean_absolute_difference_in_changes_between_members_as_percent_of_their_mean_size": 6.3}, "B2GP-PLYP-D3(BJ) against ωB97M-V": {"on_each_member's_sign": {"agree": 4, "disagree": 0}, "on_each_pair's_order": {"agree": 6, "disagree": 0}, "mean_difference": -0.0525, "mean_absolute_difference_as_percent_of_the_mean_size": 0.5, "mean_absolute_difference_in_changes_between_members_as_percent_of_their_mean_size": 8.5}, "CCSD(T) against ωB97M-V": {"on_each_member's_sign": {"agree": 4, "disagree": 0}, "on_each_pair's_order": {"agree": 6, "disagree": 0}, "mean_difference": 0.0825, "mean_absolute_difference_as_percent_of_the_mean_size": 0.7, "mean_absolute_difference_in_changes_between_members_as_percent_of_their_mean_size": 7.8}}}, {"quantity": "the threshold at 0 K of dissociative attachment, with the electron on what remains, in eV", "methods_and_checks": ["A threshold is the least energy that an electron has to bring for the parts at rest, with no barrier or resonance calculated, and a negative one means that the step gives out energy. Single points in PySCF, in a triple-zeta basis with diffuse functions (quadruple zeta for CCSD(T)), on ωB97X-D3(BJ) structures, with a shared spin–orbit shift and, unless the value is vertical, zero-point energy. A member may never have been made. Each ion has the lowest form that any start reached. Other isomers weren't searched for, and may lie lower. Thresholds of attachment aren't checked against measurements."], "members": [{"member": "e⁻ + SiHMeCl2 → SiMeCl2⁻ + H (X = Me)", "ωB97M-V": 1.67, "PBE0-D3(BJ)": 1.66, "r²SCAN-D4": 1.74, "B2GP-PLYP-D3(BJ)": 1.72, "CCSD(T)": 1.73}, {"member": "e⁻ + SiHFCl2 → SiFCl2⁻ + H (X = F)", "ωB97M-V": 1.12, "PBE0-D3(BJ)": 1.12, "r²SCAN-D4": 1.23, "B2GP-PLYP-D3(BJ)": 1.2, "CCSD(T)": 1.26}, {"member": "e⁻ + SiHCl2Br → SiCl2Br⁻ + H (X = Br)", "ωB97M-V": 0.77, "PBE0-D3(BJ)": 0.76, "r²SCAN-D4": 0.85, "B2GP-PLYP-D3(BJ)": 0.82, "CCSD(T)": 0.88}, {"member": "e⁻ + SiHCl2I → SiCl2I⁻ + H (X = I)", "ωB97M-V": 0.62, "PBE0-D3(BJ)": 0.61, "r²SCAN-D4": 0.69, "B2GP-PLYP-D3(BJ)": 0.67, "CCSD(T)": 0.73}], "agreement": {"margin": 0.05, "all methods": {"on_each_member's_sign": {"agree": 4, "disagree": 0}, "on_each_pair's_order": {"agree": 6, "disagree": 0}}, "PBE0-D3(BJ) against ωB97M-V": {"on_each_member's_sign": {"agree": 4, "disagree": 0}, "on_each_pair's_order": {"agree": 6, "disagree": 0}, "mean_difference": -0.0075, "mean_absolute_difference_as_percent_of_the_mean_size": 0.7, "mean_absolute_difference_in_changes_between_members_as_percent_of_their_mean_size": 0.9}, "r²SCAN-D4 against ωB97M-V": {"on_each_member's_sign": {"agree": 4, "disagree": 0}, "on_each_pair's_order": {"agree": 6, "disagree": 0}, "mean_difference": 0.0825, "mean_absolute_difference_as_percent_of_the_mean_size": 7.9, "mean_absolute_difference_in_changes_between_members_as_percent_of_their_mean_size": 3.7}, "B2GP-PLYP-D3(BJ) against ωB97M-V": {"on_each_member's_sign": {"agree": 4, "disagree": 0}, "on_each_pair's_order": {"agree": 6, "disagree": 0}, "mean_difference": 0.0575, "mean_absolute_difference_as_percent_of_the_mean_size": 5.5, "mean_absolute_difference_in_changes_between_members_as_percent_of_their_mean_size": 2.6}, "CCSD(T) against ωB97M-V": {"on_each_member's_sign": {"agree": 4, "disagree": 0}, "on_each_pair's_order": {"agree": 6, "disagree": 0}, "mean_difference": 0.105, "mean_absolute_difference_as_percent_of_the_mean_size": 10.0, "mean_absolute_difference_in_changes_between_members_as_percent_of_their_mean_size": 6.9}}}]}